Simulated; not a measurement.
{"formula": "Ni5RuRh4", "space_group": "C2/m", "property": "Mössbauer parameters", "of": {"nucleus": "99Ru"}, "method": {"name": "r²SCAN", "program": "dft", "known_error": "In our tests its isomer shifts missed 11 measured ones by 0.06 mm/s on average, of a range of 1.9."}, "notes": ["The parameters are for atoms at rest. Velocities are for the γ ray of 89.4 keV. The coupling is eQVzz, for the excited level's tabulated quadrupole moment Q of +231 mb (Stone, IAEA, INDC(NDS)-0833, 2021).", "The hyperfine field rests on the calculated magnetic order, leaves out its orbital and dipolar parts, which can be as large, and isn't given as a value. In our tests on two oxides, with parallel spins, it was 0.9 and 2.9 times the measured one.", "The isomer shift is against Ru metal, from the density at the nucleus by a straight line that is fitted to the measured shifts of 11 sites. Four of those are complex ions, which we calculated in salts of our own choice. We haven't compared this nucleus's calculated couplings with measured ones.", "The gradients are those of the magnetic state, whose order, uneven filling of the orbitals or slight distortion can give a site a gradient or an asymmetry that the structure's symmetry forbids.", "The remaining notes are on the crystal's structure and ground state.", "r²SCAN can give a metal moments that are too large, or that the real one lacks, and can choose the wrong order."], "caution": "The crystal's structure or ground state is in some doubt; see the notes after the results.", "structure": {"cell": {"a": 13.315, "b": 3.671, "c": 5.165, "beta": 101.89}, "sites": [["Ni", "2a", 0, 0, 0], ["Ni", "4i", 0.202, 0, 0.1005], ["Ni", "4i", 0.4009, 0, 0.7061], ["Ru", "2c", 0, 0, 0.5], ["Rh", "4i", 0.1998, 0, 0.599], ["Rh", "4i", 0.4014, 0, 0.1915]], "relaxed_in": "r²SCAN", "starting_structure": "a calculated one from the Alexandria database"}, "values": {"sites": {"Ru": {"isomer_shift_mm_per_s": -0.05, "quadrupole_coupling_mm_per_s": 0.05, "Vzz_1e21_V_per_m2": 0.65, "asymmetry": 0.16, "Vzz_axis": "towards a neighbouring Rh", "contact_hyperfine_field_T": null}}}, "ground_state": {"method": "r²SCAN", "program": "dft", "energy_above_hull_meV_per_atom": 57, "magnetic_order": "ferromagnetic"}, "notes_on_the_results": {"notes": ["At Ru the calculation gives a contact hyperfine field of −34.2 T, counted as positive along the crystal's net spin moment.", "By Löwdin's projections, Ru's d orbitals hold 7.26 electrons, and dxy + dx²−y² − (dxz + dyz)/2 − dz² is +0.10, with z along the axis of Vzz. These counts move charge from anions to cations, so they compare only between sites with like neighbours, and to about 0.03 electron. A positive imbalance makes Vzz more positive, but uneven p orbitals, which aren't counted, often outweigh it.", "The remaining notes are on the crystal's structure and ground state.", "The ground state leaves out spin–orbit coupling, which is strong on Ru, and can change or remove the moments, and with them the order and any gap."]}, "run_times": {"this_property": ["r²SCAN single point with electric field gradients, 2 runs (10 atoms, spin-polarised): 3.4 min (1,600 k-points) and 4.0 min (3,600 k-points) on 16 vCPUs.", "r²SCAN single point (10 atoms, 756 k-points, spin-polarised): 2.5 min on 16 vCPUs (Intel Xeon).", "Together these used 2.6 vCPU-hours."]}}